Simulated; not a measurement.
{"formula": "RhPt5", "space_group": "Cmmm", "property": "relaxed structure and formation energy", "method": {"name": "r²SCAN", "program": "dft", "known_error": "On alloys and other crystals with few anions or none in our tests, it missed measured formation enthalpies by 0.05 eV per atom and volumes by 1.5% on average. Its competing phases and elements may have used any of our builds. Put on one zero, their energies agreed within 0.13 meV per atom in nine of ten, but about one magnetic run in fifty ended in another state."}, "notes": ["A learned potential took the relaxation's first steps, and DFT finished it. No distortion of lower symmetry was looked for, except any that an order of spins or orbitals brings, so the crystal may be unstable against one.", "The values with spin–orbit coupling rest on a further run, with no atom moved and the spins started along c. All the others leave it out.", "The hull is built from a list of measured and predicted phases of these elements, in the same method. Most of those were relaxed by a learned potential and then loosely by DFT, which in a few left the potential's cell as it was.", "In our tests the cohesive energies of 22 transition metals missed by 0.4 eV per atom on average, and a compound carries its elements' errors in proportion.", "The states at the Fermi level are averaged over about 0.1 eV.", "A label such as Pt1 counts that element's sites, in the structure's order.", "The formation energy is relative to fcc Rh and fcc Pt.", "The magnetic orders were compared without spin–orbit coupling, which is strong on Rh, and can change which is lowest.", "r²SCAN can give a metal moments that are too large, or that the real one lacks, and can choose the wrong order."], "values": {"formation_energy_eV_per_atom": -0.014, "energy_above_hull_meV_per_atom": 3, "cohesive_energy_eV_per_atom": 5.65, "band_gap_eV": 0.0, "states_at_fermi_level_per_eV_per_atom": 1.22, "unenhanced_sommerfeld_coefficient_mJ_per_K2_per_mol_of_atoms": 2.88, "density_g_per_cm3": 19.73, "volume_Å3_per_atom": 15.13, "magnetic_order": "ferromagnetic", "kind_of_order_is_decided_in_this_method": true, "net_moment_μB_per_formula_unit": 3.27, "formation_energy_with_spin_orbit_eV_per_atom": -0.012, "band_gap_with_spin_orbit_eV": 0.0, "states_at_fermi_level_with_spin_orbit_per_eV_per_atom": 1.26, "dimensions_of_bonding": 3, "is_polar": false, "nearest_neighbours_Å": {"Pt–Pt": 2.75, "Rh–Pt": 2.76}, "neighbours": {"Rh": "12 Pt (4 at 2.76 and 8 at 2.77 Å) [cuboctahedron]", "Pt1": "8 Pt (4 at 2.75 and 4 at 2.77 Å) and 4 Rh at 2.77 Å [cuboctahedron]", "Pt2": "10 Pt at 2.75 to 2.83 Å and 2 Rh at 2.76 Å [cuboctahedron]", "Pt3": "2 Rh at 2.77 Å and 10 Pt (6 at 2.77, 2 at 2.80 and 2 at 2.81 Å) [cuboctahedron]"}, "shortest_distances_of_other_pairs_Å": {"Rh–Rh": 3.92}, "lowest_mixture_of_other_formulas": [{"formula": "RhPt4", "space_group": "I4/m", "share_of_atoms": 0.833, "formation_energy_eV_per_atom": -0.02, "structure_is_from": "Alexandria"}, {"formula": "Pt", "share_of_atoms": 0.167}], "energy_above_that_mixture_meV_per_atom": 3}, "structure": {"cell": {"a": 3.921, "b": 11.816, "c": 3.918}, "sites": [["Rh", "2a", 0, 0, 0], ["Pt", "2c", 0.5, 0, 0.5], ["Pt", "4i", 0, 0.3362, 0], ["Pt", "4j", 0, 0.1657, 0.5]], "relaxed_in": "r²SCAN", "before_relaxation": {"source": "a calculated one from the Alexandria database", "space_group": "Cmmm", "cell": {"a": 3.949, "b": 11.876, "c": 3.946}, "sites": [["Rh", "2a", 0, 0, 0], ["Pt", "2c", 0.5, 0, 0.5], ["Pt", "4i", 0, 0.3345, 0], ["Pt", "4j", 0, 0.165, 0.5]]}}, "notes_on_the_results": {"notes": ["Another structure of this formula, one from Alexandria in space group P4/mmm, lies 3 meV per atom above the crystal, which counts as a tie, and has nearly the same volume."]}, "run_times": {"relaxation_and_ground_state": ["The learned potential PET-MAD, first guess at the structure, which DFT may not use (6 atoms): 17 s on 4 vCPUs (AMD EPYC).", "r²SCAN single point, 14 runs (6 atoms): from 8 s (120 k-points, spin-polarised) to 81 s (972 k-points, spin-polarised) on 4 vCPUs (Intel Xeon), summing to 8.8 min.", "r²SCAN single point, 22 runs (12 atoms, spin-polarised): from 7 s (240 k-points, light settings) to 45 s (270 k-points, light settings) on 16 vCPUs, summing to 5.8 min.", "r²SCAN relaxation, 4 runs (spin-polarised): from 9 s (6 atoms, 400 k-points, 5 steps) to 24 s (6 atoms, 972 k-points, 4 steps) on 16 vCPUs, summing to 55 s.", "r²SCAN single point with band energies (6 atoms, 972 k-points, bands at 375 k-points, spin-polarised): 26 s on 16 vCPUs (Intel Xeon).", "r²SCAN single point with density of states (6 atoms, 192 k-points, 1,536-point k-mesh for the density of states, spin-polarised): 10 s on 16 vCPUs (AMD EPYC).", "r²SCAN+SOC single point with density of states (6 atoms, 192 k-points, 1,536-point k-mesh for the density of states): 27 s on 16 vCPUs (AMD EPYC).", "Together these used 2.7 vCPU-hours."]}}